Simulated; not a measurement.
{"formula": "BaLaIn", "space_group": "P4/nmm", "property": "electric field gradients and quadrupole couplings", "method": {"name": "r²SCAN", "program": "dft", "known_error": "In our tests on 74 crystals, none a known magnet or with a U, 83 quadrupole couplings lay typically 10% from the measured ones, but small ones can be far off, and in four salts with nearly degenerate d orbitals Fe's Mössbauer splittings were mostly 1.6 to 3 times too large."}, "notes": ["The gradients are for atoms at rest. Vzz is the tensor's principal value of largest size. A coupling is the size of eQVzz/h, for the isotope's tabulated quadrupole moment Q (Stone, IAEA, INDC(NDS)-0833, 2021).", "Spin–orbit coupling is left out, which can move the gradients at and beside In. In our tests it moved some heavy elements' by next to nothing, and Bi's in Bi₂Se₃ by over half.", "The gradients are those of the magnetic state, whose order, uneven filling of the orbitals or slight distortion can give a site a gradient or an asymmetry that the structure's symmetry forbids. Where it makes a site's atoms differ, the largest is given. An NQR line leaves out the hyperfine field of that order, which would split it."], "caution": "Some of these results are doubtful; see the notes after them.", "values": {"sites": {"Ba": {"Vzz_1e21_V_per_m2": 6.19, "asymmetry": 0.0, "isotope": "137Ba", "quadrupole_coupling_size_MHz": 35.3, "highest_NQR_line_MHz": 17.7}, "La": {"Vzz_1e21_V_per_m2": -3.97, "asymmetry": 0.0, "isotope": "139La", "quadrupole_coupling_size_MHz": 19.8, "highest_NQR_line_MHz": 4.24}, "In": {"Vzz_1e21_V_per_m2": 6.26, "asymmetry": 0.0, "Vzz_axis": "along c (towards a neighbouring Ba)", "isotope": "115In", "quadrupole_coupling_size_MHz": 117, "highest_NQR_line_MHz": 19.5}}}, "structure": {"origin_choice": 2, "cell": {"a": 5.358, "c": 8.618}, "sites": [["Ba", "2c", 0.25, 0.25, 0.3641], ["La", "2a", 0.75, 0.25, 0], ["In", "2c", 0.25, 0.25, 0.7708]], "relaxed_in": "r²SCAN", "starting_structure": "a calculated one from the Alexandria database"}, "ground_state": {"method": "r²SCAN", "program": "dft", "energy_above_hull_meV_per_atom": 21, "magnetic_order": "ferromagnetic", "kind_of_order_is_decided_in_this_method": false}, "notes_on_the_results": {"notes": ["By Löwdin's projections, In's p orbital along the axis of Vzz holds 0.77 electrons, and the two across it 0.88 each on average. These counts move charge from anions to cations, so they compare only between sites with like neighbours, and to about 0.03 electron. In our tests an imbalance of under 0.2 electron followed the gradient poorly.", "At Ba and La, a coarser mesh of k-points may change the gradient by up to a quarter, or by 0.04 × 10²¹ V/m² where it is small.", "The remaining notes are on the crystal's structure and ground state.", "The magnetic order is undecided, since the lowest states are too close to rank with confidence. DFT often gives a metal weak moments that the real one lacks, so this one's may not be real."]}, "run_times": {"this_property": ["r²SCAN single point with electric field gradients, 2 runs (6 atoms, spin-polarised): 32 s (720 k-points) and 56 s (1,620 k-points) on 16 vCPUs (AMD EPYC).", "r²SCAN single point (6 atoms, 384 k-points, spin-polarised): 75 s on 4 vCPUs (AMD EPYC).", "Together these used 28 vCPU-minutes."]}}